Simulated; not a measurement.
{"formula": "NiPt3Al", "space_group": "Cmcm", "property": "magnetocrystalline anisotropy and orbital moments", "method": {"name": "r²SCAN with spin–orbit coupling, in the projected form, by second variation, summed by tetrahedra", "program": "dft", "known_error": "On 20 ferromagnetic metals in our tests, given their measured structures and orders, it had the measured easy direction for 16 and the anisotropy constant within a factor of two for 10, but another order can reverse its sign. r²SCAN has no unique form for spins that can tilt. On 60 random magnets with small cells, in the DFT code but with smearing, older PAW data and coarser k-meshes, the spin–orbit part in its multicollinear form, which we trust less, differed from the projected form's by a median of 21%, and had the other sign for 6. In the projected form, second variation came within 10% of self-consistent runs for 56 of the 58 of those that had both."}, "notes": ["The anisotropy field is 2K/M, the magnetic hardness is √(K/μ₀M²), and the bound on the energy product is for a coercivity as large as that field.", "With so heavy an element, second variation can be a third off a self-consistent result.", "The anisotropy is for 0 K, and includes the dipolar energy. We haven't tested the orbital moments against measurements.", "An element's sites are numbered as they come in the structure.", "The remaining notes are on the crystal's structure and ground state.", "r²SCAN can give a metal moments that are too large, or that the real one lacks, and can choose the wrong order."], "structure": {"cell": {"a": 3.927, "b": 18.12, "c": 3.92}, "sites": [["Ni", "4c", 0, 0.1522, 0.25], ["Pt", "4c", 0, 0.559, 0.25], ["Pt", "4c", 0, 0.7497, 0.25], ["Pt", "4c", 0, 0.9432, 0.25], ["Al", "4c", 0, 0.3487, 0.25]], "relaxed_in": "r²SCAN", "starting_structure": "a calculated one from the Alexandria database"}, "values": {"anisotropy_constant_MJ_per_m3": 0.7, "anisotropy_energy_meV_per_magnetic_atom": 0.31, "easy_axis": "b", "hard_axis": "a", "direction_is_clear_of_the_k_point_error": true, "anisotropy_field_T": 8.6, "magnetic_hardness_parameter": 4.58, "bound_on_the_energy_product_kJ_per_m3": 8, "spin_magnetisation_T": 0.21, "orbital_moments_μB": {"spins along b": {"Ni": 0.016, "Pt1": 0.039, "Pt2": 0.047, "Pt3": 0.031}, "spins along c": {"Ni": 0.011, "Pt1": 0.046, "Pt2": 0.036, "Pt3": 0.02}}}, "ground_state": {"method": "r²SCAN", "program": "dft", "energy_above_hull_meV_per_atom": 10, "magnetic_order": "ferromagnetic"}, "notes_on_the_results": {"notes": ["Spin–orbit coupling is added to the collinear state by second variation. In r²SCAN the spin moments within atomic spheres are Ni 0.90, Pt1 0.12, Pt2 0.16, Pt3 0.13 μB.", "The easiest direction is b. Spins along c cost 0.306 meV per magnetic atom more, and along a, the hardest, 1.345. The barrier between the first two is K = 0.70 MJ/m³, to within about 0.13 from the k-points and how they are summed.", "In meV per magnetic atom, the energy along c less that along b is made of +0.218 from spin–orbit coupling in second variation with smearing, +0.087 from removing the smearing and +0.000 from the dipolar fields between the atoms (without a sample's shape). Half the change in each element's spin–orbit energy is Ni +0.306, Pt −0.084, Al −0.001. That splits what two elements cause together equally between them, and would add up to the first part if second order were exact.", "Orbital moments are means over a site's atoms, projected on orthogonalised (Löwdin) atomic orbitals, in second variation, and positive where parallel to the atom's spin.", "The dipolar part is summed over the spin density of the run without spin–orbit coupling. It leaves out each atom's field on itself, taking an atom to be all the points that lie nearest to it.", "In its projected form, r²SCAN sees the spin density only along the direction that is being tested, so a tilt of the spins away from that direction has no exchange field.", "The finest k-mesh has 12,150 points. The directions' energies are summed on it by tetrahedra, which have no smearing but converge more slowly with the k-mesh. The density, the spin and orbital moments and the elements' shares have a Gaussian smearing of 0.1 eV. The PAW data and the cutoff, of 627 eV, are the defaults of the DFT code."]}, "run_times": {"this_property": ["r²SCAN single point (10 atoms, 450 k-points, spin-polarised): 69 s on 8 vCPUs (Intel Xeon).", "NumPy and SciPy, dipolar sum over the spin density: 9 s on 8 vCPUs (Intel Xeon).", "r²SCAN single point with force-theorem magnetic anisotropy, continued from the converged state, 2 runs (10 atoms, 450 k-points, spin-polarised): 9.2 min (3,600-point k-mesh for the non-self-consistent bands) and 20 min (12,150-point k-mesh for the non-self-consistent bands) on 8 vCPUs (Intel Xeon).", "Together these used 4.1 vCPU-hours."]}}